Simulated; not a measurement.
{"formula": "LaAu2In2", "space_group": "P4/nmm", "property": "relaxed structure and formation energy", "method": {"name": "r²SCAN", "program": "our DFT code", "known_error": "On alloys and other crystals with few anions or none in our tests, it missed measured formation enthalpies by 0.05 eV per atom and volumes by 1.5% on average. Its competing phases and elements may have used any of our builds. Put on one zero, their energies agreed within 0.13 meV per atom in nine of ten, but about one magnetic run in fifty ended in another state."}, "notes": ["A learned potential took the relaxation's first steps, and DFT finished it. No distortion of lower symmetry was looked for, except any that an order of spins or orbitals brings, so the crystal may be unstable against one.", "The values with spin–orbit coupling rest on a further run, with no atom moved. All the others leave it out. In our tests on six compounds, our DFT code and VASP differed by 0.01 eV per atom on average in the coupling's effect on the formation energy.", "The hull is built from a list of measured and predicted phases of these elements, in the same method. Most of those were relaxed by a learned potential and then loosely by DFT, which in a few left the potential's cell as it was.", "In our tests the cohesive energies of 22 transition metals missed by 0.4 eV per atom on average, and a compound carries its elements' errors in proportion.", "The states at the Fermi level are averaged over about 0.1 eV.", "A label such as Au1 counts that element's sites, in the structure's order.", "The formation energy is relative to double hcp La, fcc Au and tetragonal In."], "values": {"formation_energy_eV_per_atom": -0.68, "energy_above_hull_meV_per_atom": 20, "cohesive_energy_eV_per_atom": 3.79, "band_gap_eV": 0.0, "states_at_fermi_level_per_eV_per_atom": 0.55, "unenhanced_sommerfeld_coefficient_mJ_per_K2_per_mol_of_atoms": 1.3, "density_g_per_cm3": 10.45, "volume_Å3_per_atom": 24.23, "magnetic_order": "none", "formation_energy_with_spin_orbit_eV_per_atom": -0.697, "band_gap_with_spin_orbit_eV": 0.0, "states_at_fermi_level_with_spin_orbit_per_eV_per_atom": 0.54, "dimensions_of_bonding": 3, "is_polar": false, "nearest_neighbours_Å": {"Au–In": 2.65, "La–In": 3.53}, "neighbours": {"La": "8 In (4 at 3.53 and 4 at 3.71 Å) and 8 Au at 3.57 Å", "Au1": "4 In at 2.73 Å, 4 Au at 3.29 Å and 4 La at 3.57 Å [distorted cuboctahedron]", "Au2": "5 In (1 at 2.65 and 4 at 2.78 Å) and 4 La at 3.57 Å", "In1": "4 Au at 2.78 Å, 4 In at 3.29 Å and 4 La at 3.71 Å [distorted cuboctahedron]", "In2": "5 Au (1 at 2.65 and 4 at 2.73 Å) and 4 La at 3.53 Å"}, "lowest_mixture_of_other_formulas": [{"formula": "La2Au3In4", "space_group": "P-62m", "share_of_atoms": 0.523, "formation_energy_eV_per_atom": -0.724, "structure_is_by_analogy": true}, {"formula": "LaAu3In4", "space_group": "P4/mmm", "share_of_atoms": 0.258, "formation_energy_eV_per_atom": -0.553, "structure_is_from": "Alexandria"}, {"formula": "La4Au10In3", "space_group": "Cmce", "share_of_atoms": 0.219, "formation_energy_eV_per_atom": -0.781, "structure_is_by_analogy": true}], "energy_above_that_mixture_meV_per_atom": 12}, "structure": {"origin_choice": 2, "cell": {"a": 4.651, "c": 11.202}, "sites": [["La", "2c", 0.25, 0.25, 0.2418], ["Au", "2a", 0.75, 0.25, 0], ["Au", "2c", 0.25, 0.25, 0.6353], ["In", "2b", 0.75, 0.25, 0.5], ["In", "2c", 0.25, 0.25, 0.8717]], "relaxed_in": "r²SCAN", "before_relaxation": {"source": "a guess, made by putting other elements into a known structure and scaling its cell", "space_group": "P4/nmm", "origin_choice": 2, "cell": {"a": 4.758, "c": 11.016}, "sites": [["La", "2c", 0.25, 0.25, 0.2491], ["Au", "2a", 0.75, 0.25, 0], ["Au", "2c", 0.25, 0.25, 0.6286], ["In", "2b", 0.75, 0.25, 0.5], ["In", "2c", 0.25, 0.25, 0.8695]]}}, "notes_on_the_results": {"notes": ["The crystal lies 20 meV per atom above another structure of this formula, one from Alexandria in space group I4/mmm. That structure has a formation energy of −0.700 eV per atom and 24.0 Å³ per atom, and is listed with 5 atoms in its primitive cell. On its own mesh of k-points, that structure's gap is zero in r²SCAN.", "No lower state came from starting with parallel or opposed spins."]}, "run_times": {"relaxation_and_ground_state": ["The learned potential PET-MAD, first guess at the structure, which DFT may not use (10 atoms): 17 s on 4 vCPUs (AMD EPYC).", "Our DFT code, r²SCAN single point, 9 runs: from 9 s (10 atoms, 128 k-points, light settings) to 57 s (20 atoms, 64 k-points, spin-polarised, light settings) on 4 vCPUs, summing to 3.7 min.", "Our DFT code, r²SCAN single point, 2 runs (20 atoms, 64 k-points, spin-polarised, light settings): 15 to 22 s each on 16 vCPUs (AMD EPYC).", "Our DFT code, r²SCAN relaxation (10 atoms, 192 k-points, 5 steps): 9 s on 16 vCPUs (AMD EPYC).", "Our DFT code, r²SCAN single point with band energies (10 atoms, 196 k-points, bands at 101 k-points): 12 s on 16 vCPUs (AMD EPYC).", "Our DFT code, r²SCAN single point with density of states (10 atoms, 147 k-points, 1,176-point k-mesh for the density of states): 9 s on 16 vCPUs (AMD EPYC).", "Our DFT code, r²SCAN+SOC single point with density of states (10 atoms, 147 k-points, 1,176-point k-mesh for the density of states): 34 s on 16 vCPUs (AMD EPYC).", "Together these used 43 vCPU-minutes."]}}